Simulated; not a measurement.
{"formula": "Sr2MnGaO5", "space_group": "Ima2", "property": "lattice thermal conductivity", "of": {"temperature_K": 600}, "method": {"name": "the phonons' Boltzmann equation with three-phonon, four-phonon and isotope scattering but none by spins, and wave-like tunnelling between branches, on forces from r²SCAN+U", "program": "The DFT code, phono3py 4.13 and FourPhonon 1.3, with our own scripts for the force constants", "known_error": "In our test of r²SCAN near 300 K on 7 crystals with such strongly damped phonons, it was typically a factor of 1.4 from the measured value, and mostly too low. None of those was a metal or a magnet, or held hydrogen."}, "notes": ["The conductivity is a mean over directions, for the perfect lattice as it is at 0 K, whether or not that survives to this temperature.", "The force constants were fitted to the forces in 78 randomly displaced supercells, with Born charges found by perturbation theory with PBEsol+U, on the crystal as relaxed in that, with a U of 3.9 eV on Mn.", "The forces are those of the antiferromagnetic state that was calculated, at 0 K. Heat that the spins carry is left out, and so is their scattering of phonons. That scattering would lower the lattice's part, above all where the spins are disordered. In our test at 300 K, MnF₂, MnO and MnTe, and NiO and Fe₂O₃ with a U, came out at 0.7 to 1.4 times their measured conductivities, but Cr₂O₃ at 3.4 times.", "The strongest bonds set the cubic forces' share, which says little of a loosely held atom.", "The carriers' medians are weighted by the heat that each mode carries, and that of the free path needn't be the product of the other two. These medians follow whichever modes still carry the heat, so more scattering can raise them.", "Branches are counted from the lowest at each wavevector.", "The phonons' mesh has 378 wavevectors, and a listed mode's share of the heat is that of all its equivalent wavevectors together. The modes nearest Γ also stand for the longer waves that the mesh misses, so their shares, and those of the lowest frequencies, depend on the mesh. The four-phonon rates are sampled at random, so the lifetime and share of a mode that is scattered mostly that way can be far off.", "Tunnelling between branches is in the conductivity, and is left out of the shares of the heat and of the medians.", "The grains' walls are taken to scatter every phonon. The values by axis within one grain have the bulk crystal's tunnelling.", "An element's sites are numbered in the order in which the structure lists them.", "The heat capacity and the diffusivity too are the vibrations' alone.", "Wavevectors q are in the reciprocal axes of the conventional cell.", "The remaining notes are on the crystal's structure and ground state.", "In our tests on oxides, the gap in r²SCAN with a U missed measured ones by 0.5 eV on average, and was about as often too wide as too narrow.", "r²SCAN+U can choose the wrong magnetic order, or give one to a crystal that really has none."], "caution": "Some of these results are doubtful; see the notes after them.", "values": {"conductivity_W_per_m_K": 2.1, "conductivity_by_axis_W_per_m_K": {"a": 1.8, "b": 2.1, "c": 2.4}, "isotopically_pure_conductivity_W_per_m_K": 2.1, "conductivity_in_100_nm_grains_W_per_m_K": 1.8, "conductivity_by_axis_within_one_100_nm_grain_W_per_m_K": {"a": 1.6, "b": 1.8, "c": 2.1}, "frequency_below_which_heat_is_carried_in_100_nm_grains_cm-1": {"50%": 71, "90%": 374}, "percent_of_heat_by_the_lowest_three_branches_in_100_nm_grains": 59, "lattice_thermal_diffusivity_mm2_per_s": 0.72, "isochoric_heat_capacity_MJ_per_m3_K": 2.92, "heat_carriers": {"median_free_path_nm": 13, "median_speed_km_per_s": 3.2, "median_lifetime_ps": 3.3, "percent_of_heat_capacity_that_carries_half_the_heat": 0.47}, "frequency_below_which_heat_is_carried_cm-1": {"50%": 61, "90%": 354}, "percent_of_heat_by_frequency_cm-1": {"0 to 50": 42, "50 to 100": 26, "100 to 150": 8, "150 to 200": 3, "200 to 250": 4, "250 to 300": 3, "300 to 350": 3, "350 to 400": 3, "400 to 450": 2, "450 to 500": 1, "over 500": 5}, "percent_of_heat_by_branch": {"1": 16, "2": 29, "3": 21, "4": 3, "5": 2, "6": 1, "7 to 54": 28}, "modes_that_carry_the_most_heat": [{"branch": 2, "at": "q = (0, 0, 1/9)", "equivalent_wavevectors": 2, "frequency_cm-1": 24, "speed_km_per_s": 3.5, "lifetime_ps": 30, "percent_of_heat": 3.7}, {"branch": 2, "at": "q = (0, 1/7, 0)", "equivalent_wavevectors": 2, "frequency_cm-1": 31, "speed_km_per_s": 3.4, "lifetime_ps": 20, "percent_of_heat": 3.3}, {"branch": 3, "at": "q = (0, 0, 1/9)", "equivalent_wavevectors": 2, "frequency_cm-1": 45, "speed_km_per_s": 6.2, "lifetime_ps": 7.8, "percent_of_heat": 3.0}, {"branch": 3, "at": "q = (1/3, 0, 1/9)", "equivalent_wavevectors": 4, "frequency_cm-1": 61, "speed_km_per_s": 5.9, "lifetime_ps": 4.8, "percent_of_heat": 3.0}, {"branch": 1, "at": "q = (1/3, 0, 0)", "equivalent_wavevectors": 2, "frequency_cm-1": 24, "speed_km_per_s": 3.5, "lifetime_ps": 22, "percent_of_heat": 2.7}, {"branch": 3, "at": "q = (0, 1/7, 0)", "equivalent_wavevectors": 2, "frequency_cm-1": 49, "speed_km_per_s": 5.0, "lifetime_ps": 7.9, "percent_of_heat": 2.7}, {"branch": 2, "at": "q = (1/3, 0, 1/9)", "equivalent_wavevectors": 4, "frequency_cm-1": 35, "speed_km_per_s": 3.5, "lifetime_ps": 12, "percent_of_heat": 2.6}, {"branch": 2, "at": "q = (1/3, 1/7, 0)", "equivalent_wavevectors": 4, "frequency_cm-1": 39, "speed_km_per_s": 3.4, "lifetime_ps": 11, "percent_of_heat": 2.5}], "heat_capacity_weighted_anharmonic_linewidth_percent_of_frequency": 6.3, "cubic_forces_at_classical_thermal_displacements_percent_of_harmonic": 24, "four_phonon_percent_of_heat_carrying_phonons_scattering": 17, "tunnelling_percent_of_conductivity": 30}, "structure": {"cell": {"a": 16.33, "b": 5.498, "c": 5.355}, "sites": [["Sr", "8c", 0.1122, 0.0134, 0], ["Mn", "4a", 0, 0, 0.5027], ["Ga", "4b", 0.25, 0.5695, 0.9601], ["O", "4b", 0.25, 0.6222, 0.6119], ["O", "8c", 0.0049, 0.7484, 0.7517], ["O", "8c", 0.1457, 0.0423, 0.5196]], "relaxed_in": "r²SCAN+U (U = 1.7 eV on Mn)", "starting_structure": "a measured one from the Crystallography Open Database"}, "ground_state": {"method": "r²SCAN+U", "program": "dft", "energy_above_hull_meV_per_atom": 0, "magnetic_order": "antiferromagnetic"}, "notes_on_the_results": {"notes": ["The conductivity would be 18% higher without four-phonon scattering, and unchanged in the relaxation-time approximation.", "Our own correction for the longest sound waves, which phono3py's mesh samples poorly, gives 12% of the conductivity.", "Tunnelling isn't calculated again for the mean values without four-phonon scattering, with one isotope of each element and in grains, but is held at 0.64 W/(m K).", "By the fitted force constants, the lowest optical mode at Γ is 113 cm⁻¹, with 44% of its kinetic energy on Ga, 27% on Sr and 25% on O (13% on O1); and the lowest mode of the waves that double the cell, at q = (1/2, 1/2, 0), is 59 cm⁻¹, with 60% of its kinetic energy on Sr, 18% on Mn and 16% on O (10% on O3).", "At 600 K its phonons are strongly damped. Heat then also shifts their frequencies, which is left out, and can change the value by a third or more.", "A separate calculation of its harmonic spectrum, by frozen waves, found no imaginary mode at its own wavevectors.", "The remaining notes are on the crystal's structure and ground state.", "Against the structure on which the magnetic orders were first compared, the lowest one's relaxation strains the crystal by up to 2.2% and shifts atoms by up to 0.06 Å."]}, "run_times": {"this_property": ["Drawing of randomly displaced supercells: 2 s on 4 vCPUs (AMD EPYC).", "r²SCAN+U single point, 82 runs (spin-polarised): from 17 s (54 atoms, 6 k-points) to 93 s (90 atoms, 12 k-points) on 16 vCPUs (AMD EPYC), summing to 62 min.", "PBEsol+U single point, 4 runs (18 atoms, spin-polarised): from 11 s (24 k-points, light settings) to 20 s (36 k-points) on 4 vCPUs (AMD EPYC), summing to 60 s.", "PBEsol+U single point (18 atoms, 147 k-points, spin-polarised): 14 s on 16 vCPUs (AMD EPYC).", "PBEsol+U search for the lowest filling of the orbitals, 2 runs (18 atoms, 9 k-points, spin-polarised, light settings): 7 s each on 4 vCPUs (AMD EPYC).", "PBEsol+U relaxation (18 atoms, 36 k-points, spin-polarised, 6 steps): 11 s on 16 vCPUs (AMD EPYC).", "PBEsol+U single point with band energies, 2 runs (18 atoms, 147 k-points, spin-polarised): 19 s (bands at 6 k-points) and 31 s (bands at 88 k-points) on 16 vCPUs (AMD EPYC).", "PBEsol+U DFPT permittivity and Born charges with their ground state (18 atoms, 120 k-points, 480-point k-mesh for the field's response in a reduced basis, spin-polarised): 10 min on 16 vCPUs (AMD EPYC).", "phono3py and FourPhonon, phonon Boltzmann transport with three-phonon scattering and randomly sampled four-phonon processes, after a fit of force constants to given forces (18 atoms, 378 three-phonon q-points): 6.0 min on 16 vCPUs (AMD EPYC).", "Together these used 21 vCPU-hours."]}}